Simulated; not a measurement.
{"formula": "Mg7SBr12", "space_group": "R-3", "property": "Bader charges", "method": {"name": "r²SCAN+rVV10, with Bader's analysis of the density", "program": "our DFT code", "known_error": "In our tests on over 100 crystals, our DFT code's and VASP's mean charges of an element differed by 0.01 e in the median, and by about 0.3 e at most, in perchlorates, where our DFT code's match a calculation with all the electrons."}, "notes": ["A Bader charge is not an oxidation state: in a salt it's usually smaller, and in an alloy it also counts how the atoms share the space.", "Our own script averages the atoms' charges, and gives any maximum of the density on a bond between two like atoms of a non-metal or metalloid to those atoms.", "The remaining notes are on the crystal's structure and ground state.", "The gap of a halide in r²SCAN+rVV10 is typically 25 to 35% too narrow, by our tests."], "structure": {"cell": {"a": 13.708, "c": 9.335}, "sites": [["Mg", "3a", 0, 0, 0], ["Mg", "18f", 0.0507, 0.1771, 0.3359], ["S", "3b", 0, 0, 0.5], ["Br", "18f", 0.028, 0.5863, 0.1617], ["Br", "18f", 0.0527, 0.1754, 0.8301]], "relaxed_in": "r²SCAN+rVV10", "starting_structure": "a calculated one from the Alexandria database"}, "values": {"mean_charges_e": {"Mg": 1.71, "S": -1.71, "Br": -0.86}, "mean_basin_volumes_Å3": {"Mg": 5.9, "S": 31.1, "Br": 36.2}}, "ground_state": {"method": "r²SCAN+rVV10", "program": "our DFT code", "energy_above_hull_meV_per_atom": 42, "magnetic_order": "none"}, "run_times": {"this_property": ["Our DFT code, r²SCAN+rVV10 single point with Bader charges (20 atoms, 100 k-points): 61 s on 16 vCPUs (Intel Xeon)."]}}